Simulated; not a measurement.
{"formula": "Sc6Ru7Al16", "space_group": "Fm-3m", "property": "surface energy and work function", "of": {"face": "(1 0 0)", "terminations": ["Sc4Ru3, with 4 Al at 1.48 Å beneath it as cut", "4 Al, with 4 Al at 0.55 Å and Sc at 1.11 Å beneath it as cut"]}, "method": {"name": "r²SCAN on a slab", "program": "dft", "known_error": "In our r²SCAN tests, work functions were 0.2 eV too low on average and up to 0.7 (37 faces of 16 crystals), and five elements' mean surface energies within 21% of measurement; compounds' are untested."}, "notes": ["The surface stress is rough: in our test on one face of a metal, it went from 0.8 to 1.9 N/m with the mesh and the thickness.", "The cut breaks 21.1 Sc–Al (2.93 to 2.95 Å), 15.8 Ru–Al (2.51 to 2.70 Å), 5.3 Al–Al (2.97 Å), 5.3 Sc–Ru (3.12 Å) and 5.3 Sc–Sc (3.67 Å) bonds per nm², for the two new faces together.", "The slab's two sides differ, so its energy and stress are their means, and any pair of numbers is in the order of the terminations.", "The slab is bare and stoichiometric. A learned potential (PET-OMat) chose its cut and starting positions, from which r²SCAN relaxed it, with its middle held. A reconstruction may have been missed, and no other thickness was tried."], "structure": {"cell": {"a": 12.315}, "sites": [["Sc", "24e", 0.289, 0, 0], ["Ru", "4a", 0, 0, 0], ["Ru", "24d", 0, 0.25, 0.25], ["Al", "32f", 0.1205, 0.1205, 0.1205], ["Al", "32f", 0.3351, 0.3351, 0.3351]], "relaxed_in": "r²SCAN", "starting_structure": "a calculated one from the Materials Project", "slab": {"atoms": 58, "thickness_A": 12.3, "surface_cell": {"a": 8.71, "b": 8.71, "gamma": 90.0}}}, "values": {"mean_surface_energy_J_per_m2": 1.91, "work_function_eV": [3.45, 3.75], "mean_tensile_surface_stress_averaged_over_directions_N_per_m": 1.6, "outer_atoms_move_out_from_slab_middle_A": [{"Sc": -0.06, "Ru": -0.11}, {"Al": -0.24}]}, "ground_state": {"method": "r²SCAN", "program": "dft", "energy_above_hull_meV_per_atom": 11, "magnetic_order": "none"}, "notes_on_the_results": {"notes": ["Another cut of this face gives 1.91 J/m², as the mean of its two sides."]}, "run_times": {"this_property": ["The learned potential PET-OMat, first guess at the structure, which DFT may not use (29 atoms): 8 s on 4 vCPUs (AMD EPYC).", "The learned potential PET-OMat, screening and relaxations of candidate slabs, 4 runs: from 73 s (at most 112 atoms, 1 face) to 3.3 min (at most 200 atoms, 4 faces) on 16 vCPUs (AMD EPYC), summing to 8.5 min.", "r²SCAN relaxation in a fixed cell, 4 runs (cell with vacuum): from 41 s (58 atoms, 25 k-points, 6 steps) to 89 s (87 atoms, 15 k-points, 6 steps) on 16 vCPUs (AMD EPYC), summing to 3.9 min.", "r²SCAN single point, 4 runs (cell with vacuum): from 34 s (58 atoms, 49 k-points) to 98 s (87 atoms, 35 k-points) on 16 vCPUs (AMD EPYC), summing to 3.7 min.", "r²SCAN single point, 3 runs (29 atoms): from 1.9 min (539 k-points) to 3.6 min (525 k-points) on 4 vCPUs, summing to 8.3 min.", "r²SCAN relaxation in a fixed cell, 2 runs (cell with vacuum, 5 steps): 48 s (58 atoms, 25 k-points) and 2.3 min (87 atoms, 15 k-points) on 16 vCPUs (AMD EPYC).", "r²SCAN single point, 2 runs (cell with vacuum): 42 s (58 atoms, 49 k-points) and 3.0 min (87 atoms, 35 k-points) on 16 vCPUs (AMD EPYC).", "Together these used 6.7 vCPU-hours.", "These runs were for 6 cuts of its faces together."]}}